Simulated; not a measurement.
{"formula": "Mg4PtCu2", "space_group": "R-3m", "property": "Bader charges", "method": {"name": "r²SCAN, with Bader's analysis of the density", "program": "our DFT code", "known_error": "In our tests on over 100 crystals, our DFT code's and VASP's mean charges of an element differed by 0.01 e in the median, and by about 0.3 e at most, in perchlorates, where our DFT code's match a calculation with all the electrons."}, "notes": ["Sites are numbered by element in the order of the structure's list, and are given only where an element's atoms differ by 0.05 e or more.", "A Bader charge is not an oxidation state: in a salt it's usually smaller, and in an alloy it also counts how the atoms share the space.", "Our own script averages the atoms' charges, and gives any maximum of the density on a bond between two like atoms of a non-metal or metalloid to those atoms.", "Electrons between the atoms, as in an electride, count as an atom's unless the density has a maximum there.", "The values leave out spin–orbit coupling."], "structure": {"cell": {"a": 4.408, "c": 21.298}, "sites": [["Mg", "6c", 0, 0, 0.1279], ["Mg", "6c", 0, 0, 0.3789], ["Pt", "3a", 0, 0, 0], ["Cu", "6c", 0, 0, 0.256]], "relaxed_in": "r²SCAN", "starting_structure": "a calculated one from the Alexandria database"}, "values": {"mean_charges_e": {"Mg": 1.52, "Pt": -2.56, "Cu": -1.75}, "charges_of_unlike_sites_e": {"Mg1": 1.47, "Mg2": 1.57}, "mean_basin_volumes_Å3": {"Mg": 6.8, "Pt": 31.9, "Cu": 30.2}}, "ground_state": {"method": "r²SCAN", "program": "our DFT code", "energy_above_hull_meV_per_atom": 106, "magnetic_order": "none"}, "run_times": {"this_property": ["Our DFT code, r²SCAN single point with Bader charges (7 atoms, 864 k-points): 25 s on 4 vCPUs (Intel Xeon)."]}}